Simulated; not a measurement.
{"formula": "BaC2O4", "space_group": "P-1", "property": "electric field gradients and quadrupole couplings", "method": {"name": "r²SCAN", "program": "dft", "known_error": "In our tests on 74 crystals, 83 quadrupole couplings of various elements lay typically 10% from the measured ones, and within 25% four times in five, though small ones can be far off."}, "notes": ["The gradients are for atoms at rest. Vzz is the tensor's principal value of largest size. A coupling is the size of eQVzz/h, for the isotope's tabulated quadrupole moment Q (Stone, IAEA, INDC(NDS)-0833, 2021). A site's number counts its element's sites in the structure's order.", "The remaining notes are on the crystal's structure and ground state.", "The gap in r²SCAN is typically 20 to 30% too narrow, by our tests."], "values": {"sites": {"Ba": {"Vzz_1e21_V_per_m2": 9.45, "asymmetry": 0.43, "isotope": "137Ba", "quadrupole_coupling_size_MHz": 53.9, "highest_NQR_line_MHz": 27.8}, "C1": {"Vzz_1e21_V_per_m2": 3.81, "asymmetry": 0.24}, "C2": {"Vzz_1e21_V_per_m2": 3.86, "asymmetry": 0.24}, "O1": {"Vzz_1e21_V_per_m2": -13.5, "asymmetry": 0.43, "Vzz_axis": "at 90° to its shortest bond (to C)", "isotope": "17O", "quadrupole_coupling_size_MHz": 8.33, "highest_NQR_line_MHz": 2.42}, "O2": {"Vzz_1e21_V_per_m2": -13.2, "asymmetry": 0.39, "Vzz_axis": "at 90° to its shortest bond (to C)", "isotope": "17O", "quadrupole_coupling_size_MHz": 8.18, "highest_NQR_line_MHz": 2.39}, "O3": {"Vzz_1e21_V_per_m2": -13.6, "asymmetry": 0.4, "Vzz_axis": "at 90° to its shortest bond (to C)", "isotope": "17O", "quadrupole_coupling_size_MHz": 8.41, "highest_NQR_line_MHz": 2.45}, "O4": {"Vzz_1e21_V_per_m2": -12.8, "asymmetry": 0.45, "Vzz_axis": "at 89° to its shortest bond (to C)", "isotope": "17O", "quadrupole_coupling_size_MHz": 7.93, "highest_NQR_line_MHz": 2.3}}}, "structure": {"cell": {"a": 4.551, "b": 5.12, "c": 8.813, "alpha": 79.38, "beta": 87.11, "gamma": 84.91}, "sites": [["Ba", "2i", 0.1458, 0.5073, 0.2532], ["C", "2i", 0.3659, 0.9994, 0.5601], ["C", "2i", 0.3703, 0.1009, 0.0174], ["O", "2i", 0.2025, 0.2124, 0.552], ["O", "2i", 0.2084, 0.0333, 0.1349], ["O", "2i", 0.3376, 0.7867, 0.6538], ["O", "2i", 0.3426, 0.3215, 0.9267]], "relaxed_in": "r²SCAN", "starting_structure": "a calculated one from the Materials Project"}, "ground_state": {"method": "r²SCAN", "program": "dft", "energy_above_hull_meV_per_atom": 77, "magnetic_order": "none"}, "notes_on_the_results": {"notes": ["By Löwdin's projections, O1's p orbital along the axis of Vzz holds 1.82 electrons, and the two across it 1.50 each on average; O2's p orbital along the axis of Vzz holds 1.81 electrons, and the two across it 1.50 each on average; O3's p orbital along the axis of Vzz holds 1.81 electrons, and the two across it 1.49 each on average. These counts move charge from anions to cations, so they compare only between sites with like neighbours, and to about 0.03 electron. In our tests such counts followed large changes of a gradient, but not always those of about 10%.", "The remaining notes are on the crystal's structure and ground state.", "The crystal's relaxation began in space group P-1 with 28 atoms in the primitive cell, and ended within 0.03 Å of a smaller cell in that group."]}, "run_times": {"this_property": ["r²SCAN single point with electric field gradients (14 atoms, 192 k-points): 13 s on 16 vCPUs (Intel Xeon).", "r²SCAN single point (14 atoms, 192 k-points): 6 s on 16 vCPUs (AMD EPYC).", "Together these used 5.1 vCPU-minutes."]}}